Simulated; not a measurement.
{"formula": "SmAuPb", "space_group": "P6_3/mmc", "property": "plasma frequency and Fermi velocity", "method": {"name": "r²SCAN", "program": "Our DFT code and BoltzTraP2 26.3.1", "known_error": "In our tests on 28 metals, its plasma frequencies missed the measured ones by 13% in the median and were mostly too high, most of all in the magnets Fe and FeSn, at 1.7 and 2.6 times the measured."}, "notes": ["BoltzTraP2 interpolated the bands from 280 irreducible k-points. The sums over the Fermi surface are at 300 K, without spin–orbit coupling. The plasma frequency is Drude's, unscreened. All electrons are taken to have one mean free path λ, which isn't calculated. Correlations that make electrons heavier are left out.", "The remaining notes are on the crystal's structure and ground state.", "A real form can lie above another if it is made at high pressure or temperature. DFT can also misrank two forms, as r²SCAN puts rutile above anatase, and hcp Co above bcc.", "Sm is calculated as trivalent, with its 4f electrons held in the core, so their moment and levels are left out. Its PAW file is pslibrary's, regenerated with an added f projector that was set by agreement with VASP.", "The ground state's values with spin–orbit coupling are our DFT code's without it, plus the changes that VASP finds in r²SCAN, since our DFT code can't add it with our PAW files that hold 4f electrons in the core."], "structure": {"cell": {"a": 4.795, "c": 7.696}, "sites": [["Sm", "2a", 0, 0, 0], ["Au", "2c", "1/3", "2/3", 0.25], ["Pb", "2d", "1/3", "2/3", 0.75]], "relaxed_in": "r²SCAN", "starting_structure": "a calculated one from the Materials Project"}, "values": {"plasma_frequency_eV": 2.8, "rms_fermi_velocity_1e5_m_per_s": 4.15, "resistivity_times_mean_free_path_1e-16_ohm_m2": 29.9, "lowest_plasma_frequency_eV": 2.05, "highest_plasma_frequency_eV": 3.11, "resistivity_times_mean_free_path_along_best_axis_1e-16_ohm_m2": 25.6, "resistivity_times_mean_free_path_along_worst_axis_1e-16_ohm_m2": 45.0}, "ground_state": {"method": "r²SCAN", "program": "our DFT code", "energy_above_hull_meV_per_atom": 180, "magnetic_order_without_4f_moments": "none"}, "notes_on_the_results": {"notes": ["The plasma frequency is 3.11 eV in the ab plane and 2.05 along c, with a root mean square of 2.80. On their own k-mesh, these sums have 0.45 states per eV and atom at the Fermi level.", "The resistivity times λ is 25.6 × 10⁻¹⁶ Ω m² in the ab plane and 45.0 along c, with a harmonic mean of 29.9.", "The remaining notes are on the crystal's structure and ground state.", "The crystal lies 180 meV per atom above another structure of this formula, one built by analogy with a form of GdAuPb, in space group F-43m."]}, "run_times": {"this_property": ["Our DFT code, r²SCAN single point with band energies, 2 runs (6 atoms, 320 k-points): 10 s (bands at 56 k-points) and 13 s (bands at 120 k-points) on 4 vCPUs (AMD EPYC).", "Our DFT code, r²SCAN single point with band energies, 3 runs (6 atoms, 320 k-points): from 8 s (bands at 280 k-points) to 14 s (bands at 320 k-points) on 16 vCPUs (AMD EPYC), summing to 30 s.", "BoltzTraP2, band interpolation and Boltzmann transport, 3 runs (6 atoms, 6 bands): from 6 s (120 irreducible k-points) to 7 s (280 irreducible k-points) on 4 vCPUs (AMD EPYC), summing to 20 s.", "Together these used 11 vCPU-minutes."]}}